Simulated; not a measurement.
{"formula": "FeRhGe", "space_group": "P4/nmm", "property": "Bader charges", "method": {"name": "r²SCAN, with Bader's analysis of the density", "program": "our DFT code", "known_error": "In our tests on over 100 crystals, our DFT code's and VASP's mean charges of an element differed by 0.01 e in the median, and by about 0.3 e at most, in perchlorates, where our DFT code's match a calculation with all the electrons."}, "notes": ["A Bader charge is not an oxidation state: in a salt it's usually smaller, and in an alloy it also counts how the atoms share the space.", "Our own script averages the atoms' charges, and gives any maximum of the density on a bond between two like atoms of a non-metal or metalloid to those atoms.", "Electrons between the atoms, as in an electride, count as an atom's unless the density has a maximum there.", "The remaining notes are on the crystal's structure and ground state.", "r²SCAN puts the magnetic metals Cr, Fe and Co too low in energy beside many of their compounds, so one that has been made can seem unstable, most of all where that element is among its competing phases.", "r²SCAN can give a metal moments that are too large, or that the real one lacks, and can choose the wrong order."], "values": {"mean_charges_e": {"Fe": 0.34, "Rh": -0.38, "Ge": 0.05}, "mean_basin_volumes_Å3": {"Fe": 10.9, "Rh": 16.4, "Ge": 13.4}}, "structure": {"origin_choice": 2, "cell": {"a": 3.557, "c": 6.442}, "sites": [["Fe", "2a", 0.75, 0.25, 0], ["Rh", "2c", 0.25, 0.25, 0.3465], ["Ge", "2c", 0.25, 0.25, 0.7214]], "relaxed_in": "r²SCAN", "starting_structure": "a calculated one from the Alexandria database"}, "ground_state": {"method": "r²SCAN", "program": "our DFT code", "energy_above_hull_meV_per_atom": 36, "magnetic_order": "antiferromagnetic"}, "run_times": {"this_property": ["Our DFT code, r²SCAN single point with Bader charges (12 atoms, 576 k-points, spin-polarised): 28 s on 16 vCPUs (AMD EPYC)."]}}